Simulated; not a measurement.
{"formula": "TlErCr2O8", "space_group": "P-3m1", "property": "Bader charges", "method": {"name": "r²SCAN, with Bader's analysis of the density", "program": "our DFT code", "known_error": "In our tests on ten compounds of lanthanides with 4f in the core, our DFT code's charge on the lanthanide was 0.03 to 0.08 e higher than VASP's, and no other element's differed by more."}, "notes": ["Sites are numbered by element in the order of the structure's list, and are given only where an element's atoms differ by 0.05 e or more.", "A Bader charge is not an oxidation state: in a salt it's usually smaller, and in an alloy it also counts how the atoms share the space.", "Our own script averages the atoms' charges, and gives any maximum of the density on a bond between two like atoms of a non-metal or metalloid to those atoms.", "The values leave out spin–orbit coupling.", "The remaining notes are on the crystal's structure and ground state.", "Er is calculated as trivalent, with its 4f electrons held in the core, so their moment and levels are left out. Its PAW file is pslibrary's, regenerated with an added f projector that was set by agreement with VASP.", "The gap in r²SCAN is usually too narrow, but the 4f levels that are left out, above all Pr's and Tb's, can really lie inside a wide gap, and make the real one narrower still.", "The ground state's values with spin–orbit coupling are our DFT code's without it, plus the changes that VASP finds in r²SCAN, since our DFT code can't add it with our PAW files that hold 4f electrons in the core."], "structure": {"cell": {"a": 5.701, "c": 7.558}, "sites": [["Tl", "1a", 0, 0, 0], ["Er", "1b", 0, 0, 0.5], ["Cr", "2d", "1/3", "2/3", 0.2467], ["O", "2d", "1/3", "2/3", 0.0358], ["O", "6i", 0.175, 0.825, 0.3182]], "relaxed_in": "r²SCAN", "starting_structure": "a calculated one from the Alexandria database"}, "values": {"mean_charges_e": {"Tl": 0.91, "Er": 2.3, "Cr": 2.22, "O": -0.96}, "charges_of_unlike_sites_e": {"O1": -0.78, "O2": -1.01}, "mean_basin_volumes_Å3": {"Tl": 28.5, "Er": 13.0, "Cr": 7.3, "O": 18.1}}, "ground_state": {"method": "r²SCAN", "program": "our DFT code", "energy_above_hull_meV_per_atom": 0, "magnetic_order_without_4f_moments": "none"}, "notes_on_the_results": {"notes": ["The basins leave out 6% of the cell, where the density is under 0.001 electrons per bohr³."]}, "run_times": {"this_property": ["Our DFT code, r²SCAN single point with Bader charges (12 atoms, 240 k-points): 27 s on 4 vCPUs (Intel Xeon)."]}}